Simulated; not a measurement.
{"molecule": "ScCp2(SiH3)", "what": "The cross section and rate for the ionisation of bis(cyclopentadienyl)(silyl)scandium by electrons, with its polarisability, in the gas", "formula": "C10H13ScSi", "ligands": {"Cp": "cyclopentadienyl", "SiH3": "silyl"}, "about": "Each species is calculated as one molecule in vacuum, in its lowest form found. Molecules are chosen to fill series, and some have never been made.", "series": ["The ions of MCp2(SiH3), in the gas", "The ions of ScCp2X, in the gas", "The ions of ScCp₃₋ₙ(SiH3)ₙ, in the gas"], "method": {"structure": "The lowest form found of the neutral, a singlet, from starts that the learned potential OrbMol-v2 proposed. It was relaxed in ωB97X-D3(BJ), in PySCF.", "cross_section": "The binary-encounter-Bethe (BEB) model of Kim and Rudd (Phys. Rev. A 50, 3954), a formula with no fitted constant, on the binding and kinetic energies of Hartree–Fock orbitals from PySCF 2.15.1. Those are in def2-TZVP. The level with the largest share (96%) of the orbital that ωB97X-D3(BJ)'s ion lacks is moved to ωB97M-V's vertical ionisation energy, as is any that lies above that, and the others keep Hartree–Fock's energies, which are often too deep. The rates depend strongly on those levels, so they're rougher than the peak. It's the total over all the ions that a collision gives, but leaves out excitation followed by autoionisation. Orbitals of like energies are listed together. Atoms beyond Ne have that basis uncontracted, and SBKJC core potentials, after Huo and Kim (Chem. Phys. Lett. 319, 576). Ionisation from those cores is left out.", "on_G₀W₀'s_levels": "The same sum, on ωB97X-D3(BJ)'s orbitals in that basis, with their binding energies from PySCF's G₀W₀ (density-fitted, by analytic continuation), and with no level moved. Each estimates a band of the photoelectron spectrum, without spin–orbit coupling, though beyond about 20 eV a real band often breaks up into satellites. Levels that DFT puts deeper than 40 eV only keep DFT's energies, and are marked so. A level's make-up is Löwdin's, in the free atoms' orbitals.", "dipole_and_polarisability": "ωB97M-V without its VV10 term, in PySCF, with all electrons in x2c-TZVPPall and diffuse functions. The polarisability is the electronic part alone, from the dipole in small static fields."}, "checks_against_measurements": ["On 1 measured peak cross section of a transition metal's compound, BEB on Hartree–Fock's levels is off by 0.30 Å² (2.0%), but that is too few to judge. BEB on G₀W₀'s levels is off by 9.7%.", "The rates, and the cross sections away from the peak, aren't checked.", "On 23 measured first photoelectron bands of transition metals' compounds (mostly closed shells), G₀W₀ is off by a mean of 0.25 eV (2.6%) and at most 0.7 eV, which passes the limit of 5% that was set beforehand. Their deeper levels aren't checked.", "On 16 measured polarisabilities (of hydrides, halides, three metallocenes and OsO4), ωB97M-V is off by a mean of 0.31 Å³ (3.6%), which passes the limit of 6% that was set beforehand, as do its trends. It had no case like this one, so this counts as unchecked."], "vertical_ionisation_energy_eV": {"ωB97M-V": 7.7, "PBE0-D3(BJ)": 7.48, "r²SCAN-D4": 7.43, "B2GP-PLYP-D3(BJ)": 7.55}, "Hartree–Fock_orbitals_[binding_eV,kinetic_eV,electrons]": [[8.1, 20.7, 2, "moved to the ionisation energy"], [9.0, 31.4, 2], [9.4, 28.6, 2], [9.6, 31.5, 2], [9.7, 27.7, 2], [11.6, 14.4, 4], [14.4, 27.5, 2], [14.7, 36.6, 8], [15.4, 30.7, 6], [15.4, 34.2, 4], [17.9, 9.6, 2], [19.6, 25.8, 4], [20.5, 35.5, 8], [26.5, 41.3, 8], [32.2, 38.9, 4], [43.9, 56.5, 6], [71.5, 32.4, 2], [306.0, 435.9, 20]], "BEB_cross_section_Å²": {"8 eV": 0.0921, "10 eV": 1.1, "12 eV": 3.07, "15 eV": 6.33, "20 eV": 12.5, "30 eV": 21.4, "50 eV": 28.2, "70 eV": 29.3, "100 eV": 28.2, "200 eV": 22.0, "500 eV": 12.7, "1000 eV": 7.69}, "its_peak": {"eV": 70, "Å²": 29.3}, "BEB_rate_coefficient_for_Maxwellian_electrons_m³_per_s": {"kT = 2 eV": {"value": 1.6e-15, "with_the_methods'_highest_and_lowest_ionisation_energies": [1.6e-15, 1.7e-15]}, "kT = 3 eV": {"value": 9.6e-15, "with_the_methods'_highest_and_lowest_ionisation_energies": [9.6e-15, 1e-14]}, "kT = 5 eV": {"value": 5e-14, "with_the_methods'_highest_and_lowest_ionisation_energies": [5e-14, 5.2e-14]}, "kT = 10 eV": {"value": 2.3e-13, "with_the_methods'_highest_and_lowest_ionisation_energies": [2.3e-13, 2.3e-13]}}, "on_G₀W₀'s_levels": {"G₀W₀_levels_[binding_eV,kinetic_eV,electrons,make-up]": [[7.7, 22.7, 2, "54% Si 3p, 20% Sc 3d"], [8.8, 33.7, 2, "82% C 2p"], [9.2, 30.7, 2, "95% C 2p"], [9.3, 34.6, 2, "83% C 2p"], [9.4, 30.7, 2, "89% C 2p"], [11.0, 14.8, 4, "55% H 1s, 37% Si 3p"], [13.0, 29.5, 2, "91% C 2p"], [13.4, 37.1, 8, "78% C 2p"], [13.8, 25.3, 2, "87% C 2p"], [14.0, 34.9, 8, "70% C 2p, 26% H 1s"], [16.2, 10.1, 2, "47% Si 3s, 41% H 1s"], [17.7, 26.2, 4, "56% C 2p, 30% H 1s"], [18.2, 36.3, 8, "48% C 2p, 25% C 2s"], [22.7, 42.1, 8, "54% C 2s, 29% C 2p"], [27.1, 39.7, 4, "62% C 2s, 23% C 2p"], [37.8, 55.8, 6, "97% Sc 3p"], [61.3, 32.1, 2, "96% Sc 3s", "DFT's"], [280.0, 435.4, 20, "99% C 1s", "DFT's"]], "BEB_cross_section_Å²": {"8 eV": 0.0803, "10 eV": 1.23, "12 eV": 3.39, "15 eV": 7.47, "20 eV": 14.8, "30 eV": 24.7, "50 eV": 32.0, "70 eV": 33.0, "100 eV": 31.5, "200 eV": 24.4, "500 eV": 14.1, "1000 eV": 8.48}, "its_peak": {"eV": 68, "Å²": 33.0}, "BEB_rate_coefficient_for_Maxwellian_electrons_m³_per_s": {"kT = 2 eV": 1.7e-15, "kT = 3 eV": 1.1e-14, "kT = 5 eV": 5.8e-14, "kT = 10 eV": 2.6e-13}, "agreement": "Its first level, at 7.73 eV, is within 1% of ωB97M-V's vertical ionisation energy. Its peak is 13% above that on Hartree–Fock's levels, and its rate at kT = 3 eV is 14% above theirs."}, "in_ωB97M-V": {"dipole_moment_D": 4.41, "mean_polarisability_Å³": 25.1}, "atoms_in_ωB97X-D3(BJ)_Å": "Sc 0.000 0.000 0.000; C 2.318 0.375 0.631; C 1.848 -0.704 1.423; C 1.566 -1.794 0.560; C 1.860 -1.388 -0.766; C 2.327 -0.050 -0.723; H 2.622 1.355 0.997; H 1.725 -0.696 2.508; H 1.176 -2.768 0.852; H 1.730 -1.999 -1.659; H 2.637 0.552 -1.579; C -2.120 1.181 -0.256; C -1.704 1.362 1.088; C -0.507 2.121 1.083; C -0.180 2.412 -0.267; C -1.176 1.832 -1.091; H -3.013 0.651 -0.586; H -2.214 0.970 1.969; H 0.065 2.426 1.961; H 0.688 2.978 -0.607; H -1.209 1.867 -2.182; Si -1.671 -1.980 -0.729; H -2.864 -2.127 0.178; H -1.146 -3.382 -0.859; H -2.305 -1.713 -2.069", "run_times": ["ωB97X-D3(BJ) relaxations of a neutral species, with its vibrations, and its single points in four functionals and with spin–orbit coupling, and its ions at that structure, its Hartree–Fock orbitals and its dipole in small fields, in PySCF (25 atoms): 2,132 s on 16 vCPUs (Intel Xeon).", "ωB97X-D3(BJ) single points of a neutral and its cation, with the neutral's Hartree–Fock orbitals and G0W0 levels, in PySCF (25 atoms): 520 s on 16 vCPUs (AMD EPYC)."]}